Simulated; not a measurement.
{"formula": "Y3RuIn5", "space_group": "P-62m", "property": "electric field gradients and quadrupole couplings", "method": {"name": "r²SCAN", "program": "dft", "known_error": "In our tests on 74 crystals, 83 quadrupole couplings of various elements lay typically 10% from the measured ones, and within 25% four times in five, though small ones can be far off."}, "notes": ["The gradients are for atoms at rest. Vzz is the tensor's principal value of largest size. A coupling is the size of eQVzz/h, for the isotope's tabulated quadrupole moment Q (Stone, IAEA, INDC(NDS)-0833, 2021). A site's number counts its element's sites in the structure's order.", "Spin–orbit coupling is left out, which can move the gradients at and beside In. In our tests it moved some heavy elements' by next to nothing, and Bi's in Bi₂Se₃ by over half."], "caution": "Some of these results are doubtful; see the notes after them.", "values": {"sites": {"Y": {"Vzz_1e21_V_per_m2": 2.57, "asymmetry": 0.63}, "Ru": {"Vzz_1e21_V_per_m2": -2.53, "asymmetry": 0.0, "isotope": "101Ru", "quadrupole_coupling_size_MHz": 28.1, "highest_NQR_line_MHz": 8.43}, "In1": {"Vzz_1e21_V_per_m2": -12.3, "asymmetry": 0.0, "Vzz_axis": "along c", "isotope": "115In", "quadrupole_coupling_size_MHz": 230, "highest_NQR_line_MHz": 38.4}, "In2": {"Vzz_1e21_V_per_m2": -12.5, "asymmetry": 0.16, "Vzz_axis": "along c", "isotope": "115In", "quadrupole_coupling_size_MHz": 234, "highest_NQR_line_MHz": 39.0}}}, "structure": {"cell": {"a": 7.437, "c": 4.525}, "sites": [["Y", "3f", 0.3897, 0, 0], ["Ru", "1a", 0, 0, 0], ["In", "2d", "1/3", "2/3", 0.5], ["In", "3g", 0.7642, 0, 0.5]], "relaxed_in": "r²SCAN", "starting_structure": "a guess, made by putting other elements into another crystal's structure, and relaxing or resizing it with learned potentials"}, "ground_state": {"method": "r²SCAN", "program": "dft", "energy_above_hull_meV_per_atom": 0, "magnetic_order": "none"}, "notes_on_the_results": {"notes": ["By Löwdin's projections, In1's p orbital along the axis of Vzz holds 1.00 electrons, and the two across it 0.77 each on average; In2's p orbital along the axis of Vzz holds 0.89 electrons, and the two across it 0.69 each on average. These counts move charge from anions to cations, so they compare only between sites with like neighbours, and to about 0.03 electron. In our tests such counts followed large changes of a gradient, but not always those of about 10%.", "At Y and Ru, a coarser mesh of k-points may change the gradient by up to a quarter, or by 0.04 × 10²¹ V/m² where it is small."]}, "run_times": {"this_property": ["r²SCAN single point with electric field gradients (9 atoms, 2,178 k-points): 16 s on 16 vCPUs (AMD EPYC).", "r²SCAN single point with electric field gradients (9 atoms, 1,134 k-points): 43 s on 4 vCPUs (AMD EPYC).", "r²SCAN single point (9 atoms, 539 k-points): 33 s on 4 vCPUs (AMD EPYC).", "Together these used 9.3 vCPU-minutes."]}}